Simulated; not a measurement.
{"formula": "Y2S3", "space_group": "Pnma", "property": "point defect", "of": {"defect": "interstitial S"}, "method": {"name": "r²SCAN supercell at one k-point, searched from several starting structures in PBEsol, corrected for its size, and set against HSE06's band edges", "program": "VASP 6.6.1, with our DFT code for the band edges and the permittivity, and pydefect 0.10.1 for the correction"}, "notes": ["Charges from +2 to −2 were calculated, in a supercell of 60 atoms whose images lie 10.5 Å apart. There, at one mean-value k-point, away from Γ, VASP relaxed 19 defect structures with PBEsol, and then, with r²SCAN, the best at each charge that the defect held. A relaxation stops, often at its first step in the second functional, once it is predicted to gain under 4 meV more in the first or 8 meV in the second, and that gain is counted. One that runs out of steps may have up to 50 meV left. The size correction (after Kumagai and Oba) uses a static permittivity of 16.5 to 18.2 by axis.", "Each charge's spin was chosen at a k-point that splits degenerate levels, and in PBEsol unless another came close there, so a higher one may be the true one. Only its likeliest places were calculated, so a lower one may have been missed. Only the nearest neighbours are listed, so longer bonds may be left out.", "The remaining notes are on the crystal's structure and ground state.", "A real form can lie above another if it is made at high pressure or temperature. DFT can also misrank two forms, as r²SCAN puts rutile above anatase, and hcp Co above bcc."], "caution": "Some of these results are doubtful; see the notes after them.", "structure": {"cell": {"a": 10.638, "b": 3.872, "c": 10.512}, "sites": [["Y", "4c", 0.0099, 0.25, 0.1869], ["Y", "4c", 0.1916, 0.25, 0.5046], ["S", "4c", 0.1188, 0.25, 0.9445], ["S", "4c", 0.273, 0.25, 0.1949], ["S", "4c", 0.4535, 0.25, 0.8729]], "relaxed_in": "r²SCAN", "starting_structure": "a calculated one from the Materials Project"}, "values": {"host_band_gap_eV": 1.45, "stable_charges": [2, 0], "further_charges_may_be_stable": true, "transition_levels": [{"charges": "+2/0", "above_valence_band_eV": 0.75, "below_conduction_band_eV": 0.7}], "formation_energy_with_fermi_level_at_valence_band_top_eV": {"+2": 0.21, "+1": 1.05, "0": 1.72}, "formation_energy_with_fermi_level_in_mid_gap_eV": 1.66, "growth_for_these_energies": {"favours_the_defect": "most", "chemical_potentials_from_elements_at_0_K_eV": {"S": -0.07}, "in_equilibrium_with": ["solid YS₂ from OQMD"]}, "opposite_growth": {"chemical_potentials_from_elements_at_0_K_eV": {"S": -2.24}, "in_equilibrium_with": ["solid Y₁₅S₂₂ (structure by analogy)"], "adds_to_formation_energy_eV": 2.18}, "capture_of_a_carrier": {"charge_before": 1, "captures": "electron", "zero_phonon_line_eV": 0.78, "relaxation_energy_eV": 0.72, "mean_phonon_energy_meV": 24, "huang_rhys_factor": 29.6, "classical_barrier_to_nonradiative_capture_eV": 0.0, "emission_peak_if_radiative_eV": null, "emission_width_at_300_K_eV": null}}, "ground_state": {"method": "r²SCAN", "program": "our DFT code", "energy_above_hull_meV_per_atom": 17, "magnetic_order": "none"}, "notes_on_the_results": {"notes": ["Aligned by the mean electrostatic potential, HSE06's valence-band top lies 0.37 eV below r²SCAN's, and its conduction-band bottom 0.08 eV above r²SCAN's, whose gap is 1.00 eV with the supercell's settings. Unless it is said below, a deep level stays put while those edges move, so its depth changes by that edge's shift.", "The level (+2/0) takes more than one electron at once, but there the charge +1 lies 0.08 eV higher, so near that a negative U isn't shown.", "At a charge of 0, it has 2 S at 2.18 to 2.55 Å and 1 Y at 2.55 Å. At a charge of +2, it has 2 S at 2.09 Å.", "From its element at 0 K, whatever else that would form, it costs 0.07 eV less.", "At a charge of +1 the defect can capture an electron from the conduction-band bottom, which frees 0.78 eV. The atoms then move, by 3.4 amu^½ Å in mass-weighted distance, and give 0.72 eV to phonons, so the emission peaks at 0.06 eV. Of that relaxation, 0.14 eV is the correction for the cell's size, mostly for the ions' polarisation beyond it. The motion and its forces are only those within the cell. By the forces that set off that motion, the phonons' mean energy is 24 meV, and so the Huang–Rhys factor is 30. That makes the band 0.31 eV wide at half its height in the cold, and 0.47 eV at 300 K. The two states' parabolas cross 0.00 eV up, which is the classical barrier to capture without light. Any error in HSE06's gap passes into these energies. This capture is at the level (+1/0), 0.67 eV above the valence-band top and 0.78 eV below the conduction-band bottom. That isn't among the levels above, since the state at a charge of +1 misses being stable by 0.08 eV where it comes nearest. In that state, with one unpaired electron and 66% of the atoms' spin on two S, it has 2 S at 2.14 to 2.44 Å and 1 Y at 2.57 Å. Stiff modes rule the phonons' mean energy, so the Huang–Rhys factor is a lower bound. By these energies so much of what the capture frees goes to phonons that it would hardly give light, so its peak and width are only for information. In our tests in GaN, this method's emission peaks were 0.15 to 0.9 eV too low.", "With the Fermi level at the valence-band top, the formation energy is 4.57 eV at a charge of −1 and 6.07 eV at −2. By these runs those charges are never stable, and in a larger cell the defect may not keep them.", "The remaining notes are on the crystal's structure and ground state.", "The crystal lies 17 meV per atom above another structure of this formula, one built by analogy with a form of Tm₂S₃, in space group Ia-3.", "Another structure of this formula, a measured one (COD 4030479) in space group P2_1/m, lies 7 meV per atom below the crystal.", "At its size, the gap in r²SCAN is typically 20 to 40% too narrow, by our tests, and can be under half the real one."], "on_the_method": {"known_error": "This sort of defect wasn't checked systematically, but donors' levels deeper than 0.1 eV were 0.4 eV from measured ones on average, and anion vacancies' 0.6 eV; formation energies were 0.5 eV off for Schottky and Frenkel pairs, nearly all in halides, and a like calculation of neutral oxygen vacancies was 0.8 eV off."}}, "run_times": {"this_property": ["Our DFT code, r²SCAN single point (20 atoms, 24 k-points): 11 s on 4 vCPUs (Intel Xeon).", "Our DFT code, HSE06 single point (20 atoms, 32 k-points): 57 s on 32 vCPUs (Intel Xeon).", "Our DFT code, r²SCAN single point with band energies (20 atoms, 48 k-points, bands at 4 k-points): 18 s on 4 vCPUs (Intel Xeon).", "Our DFT code, r²SCAN DFPT Γ-point phonons, permittivity and Born charges with their ground state (20 atoms, 72 k-points, further k-points of its own for the field's response): 2.7 min on 16 vCPUs (AMD EPYC).", "pydefect, finite-size charge corrections, 18 runs: 2 to 4 s each on 4 vCPUs, summing to 49 s.", "Its runs, timed or not, include those on the perfect crystal, and any on an element, but not those behind its hull of competing phases."]}}